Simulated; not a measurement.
{"material": "amorphous Sr₀.₆Ti₀.₄O₁.₀₂N₀.₂₅ on 4H-SiC", "family": "amorphous insulators on GaN and silicon carbide", "design": {"channel": "4H-SiC", "host": "Sr", "guest": "Ti", "share": 0.4, "nitrogen": 0.2}, "what": "one cell of amorphous Sr₀.₆Ti₀.₄O₁.₀₂N₀.₂₅", "formula": "Sr27Ti18N12O45", "method": "Quenched from the melt with the learned potential PET-MAD, which also gave the vibrations, and relaxed with its cell in r²SCAN (our DFT code). The gap with vibrations is from one snapshot, so its difference from the gap at rest is noisy. A gap is at Γ. It passes over one filled level for every 20 anions, and up to as many empty ones that are spread over fewer than ten atoms. The optical permittivity is from r²SCAN in VASP.", "check_against_measurements": {"summary": "Barriers for holes were compared with 18 photoemission values from three groups, mostly of simple oxides on GaN. A change of insulator within one group's values was 0.63 eV off, against 1.03 eV for predicting no change, but among the metal oxides alone it was hardly better than predicting no change. Barriers for electrons failed the same check (1.6 eV off, no better than no change), and oxynitrides, the interface's own dipole and the other properties are unchecked.", "properties": {"barrier for holes": {"bar": "missed, with an error in a change of 0.63 eV, where 0.5 was allowed and predicting no change gives 1.03", "least_change_taken_as_resolved": "0.65 eV"}}, "failed": {"barrier for electrons": "an error in a change of 1.63 eV, against a bar of 0.50 and 1.60 for predicting no change"}}, "known_limit": "Against 12 measured cases on GaN and SiC, ten of this method's conduction edges were within about 0.8 eV, as often high as low. MgO's was about 3 eV too low, and that of an oxide of Al and Ti 1.5 eV too high. So a change in the barrier for electrons between insulators was no better than predicting none.", "caveats": ["By our own rule, a cell is partly crystallised if its cations' strongest Bragg peak is over half a perfect crystal's. Glassy ones have 0.15 to 0.4 of it, and some lie between.", "The hybrid's gaps of these glasses can miss those of real films by about 2 eV either way. Silica's is 9.9 eV against a measured 8.9 (Afanas'ev and Stesmans, 2000), and MgO's barriers on GaN are 2.3 eV for holes and 0.1 for electrons, against a measured 1.2 and 2.8 (Supardan and colleagues, 2019)."], "quench_ps": 14.4, "partly_crystallised": false, "density_g_cm3": 3.893, "optical_permittivity_zz": 3.608, "gap_ev": {"r2scan": 2.859, "hse06": 3.679, "dielectric_dependent_pbe0": 4.621, "dielectric_dependent_pbe0_with_vibrations": 4.172}, "cations": {"Sr": {"anions_around": 5.852, "median_bond_angstrom": 2.588}, "Ti": {"anions_around": 4.111, "median_bond_angstrom": 1.864}}, "largest_force_left_ev_angstrom": 0.028, "structure_from_learned_potential": {"lattice_angstrom": [[12.182, 0.0, 0.0], [0.0, 12.182, 0.0], [0.0, 0.0, 12.182]], "sites_fractional": [["Ti", 0.2789, 0.0808, 0.3594], ["O", 0.3529, 0.1255, 0.4807], ["Ti", 0.4352, 0.463, 0.3066], ["N", 0.2375, 0.7709, 0.18], ["Sr", 0.4686, 0.6989, 0.6418], ["O", 0.2154, 0.1984, 0.9944], ["N", 0.8634, 0.7118, 0.0582], ["O", 0.1196, 0.7461, 0.9839], ["O", 0.1403, 0.5164, 0.685], ["Ti", 0.6834, 0.1318, 0.6673], ["Sr", 0.4295, 0.2523, 0.0653], ["Sr", 0.3007, 0.5609, 0.0995], ["O", 0.9302, 0.9319, 0.7337], ["O", 0.2643, 0.9772, 0.0338], ["Sr", 0.472, 0.0001, 0.5985], ["O", 0.0687, 0.8981, 0.5334], ["O", 0.9494, 0.2029, 0.967], ["Sr", 0.3609, 0.7392, 0.3596], ["Ti", 0.833, 0.5667, 0.0672], ["O", 0.6525, 0.9906, 0.7102], ["O", 0.5546, 0.1352, 0.2139], ["O", 0.9951, 0.2983, 0.2239], ["Ti", 0.4524, 0.841, 0.8854], ["Ti", 0.0687, 0.9158, 0.6784], ["Sr", 0.1091, 0.8962, 0.3346], ["O", 0.3508, 0.7468, 0.9623], ["Sr", 0.0914, 0.6858, 0.5546], ["Sr", 0.8426, 0.4255, 0.3696], ["O", 0.5409, 0.7411, 0.8264], ["N", 0.5725, 0.5397, 0.3079], ["O", 0.1362, 0.0989, 0.3979], ["O", 0.5915, 0.8713, 0.2355], ["N", 0.0476, 0.0488, 0.1451], ["O", 0.0053, 0.7255, 0.3587], ["Ti", 0.2354, 0.8198, 0.0439], ["Sr", 0.1838, 0.3419, 0.3083], ["O", 0.9668, 0.5119, 0.5317], ["Sr", 0.2848, 0.0808, 0.8454], ["Sr", 0.7712, 0.349, 0.9181], ["Sr", 0.952, 0.8112, 0.9017], ["Ti", 0.995, 0.4199, 0.1362], ["O", 0.1638, 0.3679, 0.5054], ["Sr", 0.7733, 0.8682, 0.1533], ["N", 0.7908, 0.8535, 0.3707], ["O", 0.2682, 0.2814, 0.7602], ["Ti", 0.8663, 0.7294, 0.4185], ["Sr", 0.9525, 0.1361, 0.3249], ["Sr", 0.0939, 0.3416, 0.8874], ["Sr", 0.9343, 0.1204, 0.7872], ["O", 0.466, 0.3507, 0.8895], ["N", 0.6842, 0.514, 0.0621], ["O", 0.1313, 0.4773, 0.1571], ["O", 0.8786, 0.7383, 0.5655], ["O", 0.5146, 0.9425, 0.9767], ["N", 0.5571, 0.7587, 0.4549], ["O", 0.6984, 0.4834, 0.7928], ["O", 0.105, 0.7853, 0.7381], ["O", 0.2985, 0.6808, 0.5382], ["N", 0.5592, 0.1885, 0.6171], ["N", 0.4636, 0.4228, 0.1584], ["O", 0.4123, 0.3604, 0.4096], ["O", 0.9438, 0.2775, 0.4537], ["Sr", 0.0463, 0.6717, 0.1679], ["Sr", 0.581, 0.382, 0.675], ["O", 0.3135, 0.5459, 0.308], ["Sr", 0.7955, 0.5563, 0.6351], ["O", 0.9035, 0.5228, 0.2046], ["Ti", 0.3449, 0.3966, 0.8215], ["Ti", 0.6154, 0.4535, 0.1801], ["Ti", 0.68, 0.1927, 0.1664], ["O", 0.607, 1.0, 0.4524], ["Ti", 0.0596, 0.4222, 0.6018], ["Ti", 0.925, 0.093, 0.0639], ["O", 0.7372, 0.1959, 0.7934], ["O", 0.8087, 0.1051, 0.1741], ["O", 0.2558, 0.4691, 0.9194], ["O", 0.1313, 0.0473, 0.7281], ["O", 0.5847, 0.5546, 0.5615], ["O", 0.3876, 0.9124, 0.7717], ["O", 0.4017, 0.5071, 0.7319], ["Sr", 0.2166, 0.6471, 0.8206], ["Sr", 0.7998, 0.9198, 0.5834], ["O", 0.7613, 0.3664, 0.5617], ["N", 0.9871, 0.3068, 0.685], ["Ti", 0.1927, 0.0992, 0.1043], ["N", 0.2894, 0.1477, 0.2157], ["Sr", 0.3157, 0.4849, 0.5484], ["O", 0.8255, 0.1247, 0.5891], ["Sr", 0.5632, 0.5557, 0.903], ["Sr", 0.5335, 0.2006, 0.4153], ["Ti", 0.6329, 0.8741, 0.3782], ["Sr", 0.439, 0.9695, 0.1672], ["N", 0.9345, 0.4598, 0.0005], ["O", 0.6487, 0.2135, 0.0263], ["O", 0.7713, 0.6067, 0.4198], ["O", 0.3095, 0.9371, 0.3419], ["Sr", 0.1808, 0.1855, 0.5863], ["Ti", 0.6189, 0.6193, 0.4326], ["O", 0.6936, 0.3265, 0.2407], ["Ti", 0.8735, 0.2713, 0.5804], ["Sr", 0.672, 0.0406, 0.9087], ["O", 0.8599, 0.9832, 0.9817]]}, "structure_after_r2scan": {"lattice_angstrom": [[12.204, -0.128, 0.179], [-0.128, 12.048, -0.198], [0.179, -0.198, 11.947]], "sites_fractional": [["Ti", 0.2837, 0.076, 0.368], ["O", 0.3565, 0.1283, 0.4885], ["Ti", 0.4316, 0.4525, 0.331], ["N", 0.2461, 0.7153, 0.1837], ["Sr", 0.4816, 0.7052, 0.6462], ["O", 0.2644, 0.1581, 0.9926], ["N", 0.8733, 0.7147, 0.0565], ["O", 0.1328, 0.739, 0.9816], ["O", 0.1218, 0.5183, 0.6781], ["Ti", 0.6787, 0.127, 0.6701], ["Sr", 0.4476, 0.2325, 0.0671], ["Sr", 0.2871, 0.5079, 0.1188], ["O", 0.9325, 0.9433, 0.7432], ["O", 0.2498, 0.9397, 0.0999], ["Sr", 0.4733, 0.9872, 0.5833], ["O", 0.0589, 0.9015, 0.5276], ["O", 0.981, 0.2432, 0.9889], ["Sr", 0.3683, 0.7221, 0.3617], ["Ti", 0.8249, 0.5686, 0.0586], ["O", 0.6457, 0.9856, 0.712], ["O", 0.561, 0.1363, 0.2204], ["O", 0.9138, 0.2765, 0.194], ["Ti", 0.4619, 0.8578, 0.8793], ["Ti", 0.0684, 0.9241, 0.6757], ["Sr", 0.1249, 0.8881, 0.3107], ["O", 0.3727, 0.7519, 0.9554], ["Sr", 0.0877, 0.6888, 0.5457], ["Sr", 0.8394, 0.419, 0.3554], ["O", 0.5679, 0.7687, 0.8289], ["N", 0.5447, 0.5636, 0.3114], ["O", 0.1392, 0.0924, 0.4031], ["O", 0.6092, 0.8745, 0.2298], ["N", 0.0546, 0.0827, 0.167], ["O", 0.0101, 0.725, 0.3444], ["Ti", 0.2523, 0.7882, 0.0567], ["Sr", 0.1081, 0.2794, 0.3008], ["O", 0.9601, 0.5083, 0.5089], ["Sr", 0.3184, 0.1039, 0.813], ["Sr", 0.7337, 0.3576, 0.9044], ["Sr", 0.9751, 0.828, 0.9132], ["Ti", 0.9636, 0.3849, 0.0922], ["O", 0.1545, 0.3609, 0.4901], ["Sr", 0.7919, 0.8804, 0.1496], ["N", 0.8072, 0.8714, 0.3734], ["O", 0.2695, 0.3014, 0.7512], ["Ti", 0.8714, 0.7352, 0.4055], ["Sr", 0.9072, 0.0718, 0.3737], ["Sr", 0.0781, 0.3967, 0.8518], ["Sr", 0.949, 0.1333, 0.8136], ["O", 0.4549, 0.3662, 0.9085], ["N", 0.6706, 0.5193, 0.0628], ["O", 0.1021, 0.4253, 0.1346], ["O", 0.8766, 0.7298, 0.5563], ["O", 0.4998, 0.9792, 0.9688], ["N", 0.5693, 0.7801, 0.4604], ["O", 0.6751, 0.4925, 0.7828], ["O", 0.1007, 0.7921, 0.7332], ["O", 0.3028, 0.6835, 0.5552], ["N", 0.5508, 0.1839, 0.6398], ["N", 0.4623, 0.404, 0.1798], ["O", 0.4519, 0.3817, 0.4617], ["O", 0.9392, 0.2627, 0.4364], ["Sr", 0.0457, 0.6397, 0.1549], ["Sr", 0.5651, 0.3938, 0.6466], ["O", 0.3037, 0.5195, 0.3376], ["Sr", 0.7953, 0.5532, 0.6361], ["O", 0.8917, 0.5045, 0.1818], ["Ti", 0.3452, 0.4117, 0.8279], ["Ti", 0.6058, 0.4624, 0.1897], ["Ti", 0.6894, 0.197, 0.1798], ["O", 0.6166, 0.0192, 0.4443], ["Ti", 0.0483, 0.4213, 0.582], ["Ti", 0.935, 0.1353, 0.0968], ["O", 0.7524, 0.1841, 0.7948], ["O", 0.8, 0.092, 0.1978], ["O", 0.2477, 0.4912, 0.9149], ["O", 0.1414, 0.0526, 0.7278], ["O", 0.6111, 0.5752, 0.557], ["O", 0.39, 0.8998, 0.758], ["O", 0.4047, 0.5217, 0.7365], ["Sr", 0.2335, 0.6682, 0.8005], ["Sr", 0.7981, 0.9051, 0.6051], ["O", 0.7571, 0.3577, 0.5553], ["N", 0.9804, 0.3074, 0.6727], ["Ti", 0.2084, 0.0875, 0.1131], ["N", 0.298, 0.1453, 0.2262], ["Sr", 0.3002, 0.4841, 0.5562], ["O", 0.8156, 0.1151, 0.5695], ["Sr", 0.5541, 0.5808, 0.9082], ["Sr", 0.5396, 0.2068, 0.4225], ["Ti", 0.6473, 0.8889, 0.3749], ["Sr", 0.4512, 0.9668, 0.1747], ["N", 0.911, 0.4648, 0.9688], ["O", 0.6659, 0.2109, 0.0345], ["O", 0.7724, 0.6182, 0.3766], ["O", 0.3195, 0.9294, 0.3483], ["Sr", 0.1796, 0.1918, 0.5875], ["Ti", 0.6269, 0.6371, 0.4234], ["O", 0.6793, 0.3373, 0.2562], ["Ti", 0.8675, 0.2626, 0.5705], ["Sr", 0.6886, 0.0373, 0.9156], ["O", 0.8834, 0.0206, 0.9927]]}, "run_times": ["r²SCAN and HSE06 on the channel's crystal in our DFT code (8 atoms): 8 s on 16 vCPUs (Intel Xeon).", "melt, quench and vibrations of the glass with PET-MAD, 6 runs (102 atoms): 1,226 to 2,129 s each on 4 vCPUs (AMD EPYC, Intel Xeon).", "r²SCAN relaxation of the glass in our DFT code, 6 runs (102 atoms): 245 to 1,221 s each on 16 vCPUs (Intel Xeon).", "levels of the glass in our DFT code, once with HSE06 and twice with dielectric-dependent PBE0, 6 runs (102 atoms): 461 to 1,799 s each on 16 vCPUs (Intel Xeon).", "melt and quench of the insulator on the channel with PET-MAD, 10 runs (281 atoms): 796 to 1,442 s each on 16 vCPUs (AMD EPYC, Intel Xeon).", "r²SCAN relaxation of the stack in our DFT code, 10 runs (377 atoms): 291 to 972 s each on 16 vCPUs (Intel Xeon)."]}